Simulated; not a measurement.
{"formula": "Ca", "space_group": "Fm-3m", "property": "the elastic constants, and the bulk, shear and Young's moduli", "method": {"name": "small strains, starting from the crystal as relaxed in optB88-vdW", "program": "VASP 6.6.1", "run_in": "optB88-vdW", "as_run": ["VASP strained the relaxed crystal, in optB88-vdW."], "in_general": "The cell is strained slightly along each independent direction, its atoms are relaxed, and the elastic constants are read from the stresses, in the ground state's own method and magnetic order. The moduli are Hill's means for a dense polycrystal at 0 K. They say how a perfect crystal gives at first, and nothing of when it yields or breaks. Our DFT code, VASP or ABINIT gives the forces and stresses, and our own scripts fit the constants to them. Outside our DFT code they also relax the atoms, and they correct VASP's stress for its cutoff."}, "notes": ["VASP strained the relaxed crystal, in optB88-vdW."], "structure": {"cell": {"a": 5.441}, "sites": [["Ca", "4a", 0, 0, 0]], "relaxed_in": "optB88-vdW", "starting_structure": "a measured one from the Crystallography Open Database"}, "values": {"bulk_modulus_in_GPa": 17, "shear_modulus_in_GPa": 7, "Young's_modulus_in_GPa": 18}, "notes_on_the_results": {"notes": ["Elastic constants in GPa (atoms relaxed under strains of about 2%): C₁₁ = 22.1, C₁₂ = 14.9, C₄₄ = 10.5.", "A polycrystal, by Hill's mean: bulk modulus 17.3 GPa, shear modulus 6.9 GPa, Young's modulus 18.2 GPa, Poisson's ratio 0.32."]}, "run_times": {"this_calculation": ["The learned potential PET-OMat, finite-difference Hessian to precondition DFT's relaxation, 2 runs (1 atom): 1 s each on 4 vCPUs (AMD EPYC).", "VASP, optB88-vdW relaxation in a fixed cell for the elastic constants, 2 runs (1 atom, 21×21×21 k-mesh, 1 step): 61 to 81 s each on 16 vCPUs.", "Together these used 38 vCPU-minutes."]}}